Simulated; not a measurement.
{"formula": "Zn2Sn2As3P", "space_group": "C2", "property": "point defect", "of": {"defect": "O on P's site"}, "method": {"name": "HSE06 supercell at one k-point, with the atoms held where r²SCAN+rVV10 left them after a search in PBEsol, and corrected for its size", "program": "VASP 6.6.1, with our DFT code for the band gap and the permittivities, and pydefect 0.10.1 for the correction", "known_error": "Twenty donors' levels were 0.13 eV from measured ones on average, but the eight deeper than 0.1 eV were 0.3 off and the worst 1.2."}, "notes": ["Charges from +1 to −3 were calculated, in a supercell of 48 atoms whose images lie 10.8 Å apart. There, at one mean-value k-point, away from Γ, VASP relaxed 17 defect structures with PBEsol, and then, with r²SCAN+rVV10, the best at each charge that the defect held. A relaxation stops, often at its first step in the second functional, once it is predicted to gain under 4 meV more in the first or 8 meV in the second, and that gain is counted. One that runs out of steps may have up to 50 meV left. The size correction (after Kumagai and Oba) uses a static permittivity of 14.5 to 15.1 by axis.", "Only the nearest neighbours are listed, so longer bonds may be left out."], "caution": "The crystal's structure or ground state is in some doubt; see the notes after the results.", "values": {"host_band_gap_eV": 0.97, "stable_charges": [1, -1], "transition_levels": [{"charges": "+1/-1", "above_valence_band_eV": 0.58, "below_conduction_band_eV": 0.39}]}, "structure": {"cell": {"a": 12.968, "b": 5.792, "c": 5.775, "beta": 116.44}, "sites": [["Zn", "4c", 0.1206, 0, 0.8604], ["Sn", "4c", 0.1244, 0.4877, 0.3776], ["As", "2a", 0, 0.7662, 0], ["As", "4c", 0.2499, 0.7416, 0.7769], ["P", "2b", 0, 0.2252, 0.5]], "relaxed_in": "r²SCAN+rVV10", "starting_structure": "a calculated one from the Open Quantum Materials Database"}, "ground_state": {"method": "r²SCAN+rVV10", "program": "our DFT code", "energy_above_hull_meV_per_atom": 2, "magnetic_order": "none"}, "notes_on_the_results": {"notes": ["VASP then ran HSE06 on four of the defect's structures and on the perfect cell, with the atoms held. Those are the states that were stable in r²SCAN or might become so, and the hybrid hasn't tested any other charge. The valence-band top is the perfect cell's highest level, moved by r²SCAN's step from its k-point to the true top, and the gap of 1.0 eV is HSE06's by our DFT code. These values leave out spin–orbit coupling, which narrows the ground state's gap by 0.07 eV.", "As the Fermi level rises through the gap, the defect's charge goes from +1 to −1. (+1/−1) lies 0.58 eV above the valence-band top and 0.39 eV below the conduction-band bottom. It takes more than one electron at once (negative U), and there the charge 0 lies 0.12 eV higher.", "Counting from the valence-band top, the study from r²SCAN+rVV10's energies, in the same gap, has (+1/−1) at 0.48 eV.", "At a charge of +1, it has 2 Sn at 2.21 Å and 2 Zn at 2.25 to 2.29 Å, where P had 2 Zn at 2.36 Å and 2 Sn at 2.54 Å. At a charge of −1, it has 2 Zn at 2.01 Å and 1 Sn at 2.05 Å, where P had 2 Zn at 2.36 Å and 2 Sn at 2.54 Å (of which 1 Sn is now 3.00 Å away), and lies 0.8 Å off the site.", "The remaining notes are on the crystal's structure and ground state.", "At its size, the gap in r²SCAN+rVV10 is typically 20 to 40% too narrow, by our tests, and can be under half the real one."]}, "run_times": {"this_property": ["Our DFT code, r²SCAN single point, 2 runs (8 atoms): 11 s (48 k-points) and 22 s (200 k-points) on 4 vCPUs (AMD EPYC).", "Our DFT code, r²SCAN single point with band energies (8 atoms, 135 k-points, bands at 172 k-points): 15 s on 16 vCPUs (AMD EPYC).", "Our DFT code, r²SCAN single point with band energies, 2 runs (8 atoms): 12 s (5×5×5 k-mesh, bands at 4 k-points) and 19 s (135 k-points, bands at 5 k-points) on 4 vCPUs (AMD EPYC).", "Our DFT code, HSE06 single point with band energies (8 atoms, 75 k-points, bands at 3 k-points): 1.9 min on 16 vCPUs (AMD EPYC).", "Our DFT code, r²SCAN DFPT Γ-point phonons, permittivity and Born charges with their ground state (8 atoms, 200 k-points, further k-points of its own for the field's response): 3.7 min on 16 vCPUs (AMD EPYC).", "pydefect, finite-size charge corrections, 21 runs: 2 to 4 s each on 4 vCPUs, summing to 56 s.", "Its runs, timed or not, include those on the perfect crystal, and the semilocal search for the defect's structures."]}}